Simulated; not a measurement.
{"formula": "ScOs2", "space_group": "P6_3/mmc", "property": "relaxed structure and ground state", "method": {"name": "optB88-vdW", "program": "VASP 6.6.1", "in_general": "The crystal is relaxed with density functional theory in VASP, a plane-wave PAW code, using optB88-vdW, a nonlocal van der Waals functional, with spin. DFT starts from a learned potential's guess (PET-MAD or PET-OMat) where that lies near the starting structure, and from the starting structure too where the guess goes far. A few collinear magnetic orders are tried wherever a moment survives, and the relaxation keeps the starting symmetry unless such an order lowers it. All this is at 0 K, for perfectly ordered crystals, without zero-point energy, spin–orbit coupling or a Hubbard U. VASP gives the energies, forces and stresses, and our own optimiser moves the atoms and the cell, with the stress corrected for the finite cutoff."}, "structure": {"cell": {"a": 5.218, "c": 8.521}, "sites": [["Sc", "4f", "1/3", "2/3", 0.0673], ["Os", "2a", 0, 0, 0], ["Os", "6h", 0.8264, 0.6528, 0.25]], "relaxed_in": "optB88-vdW", "starting_structure": "a calculated one from the Materials Project", "before_relaxation": {"space_group": "P6_3/mmc", "cell": {"a": 5.177, "c": 8.597}, "sites": [["Sc", "4f", "1/3", "2/3", 0.067], ["Os", "2a", 0, 0, 0], ["Os", "6h", 0.8272, 0.6544, 0.25]]}}, "values": {"volume_Å3_per_atom": 16.74, "density_g_per_cm3": 14.06, "formation_energy_eV_per_atom": -0.432, "band_gap_eV": 0.0, "magnetic_order": "none"}, "notes_on_the_results": {"notes": ["Relaxed ScOs₂: space group P6_3/mmc, 12 atoms in the primitive cell, 16.74 Å³ per atom, 14.06 g/cm³", "Neighbours: Sc has 12 Os (6 at 3.04 and 6 at 3.07 Å) and 4 Sc (1 at 3.11 and 3 at 3.22 Å). Os1 has 6 Os at 2.65 Å and 6 Sc at 3.07 Å [icosahedron]. Os2 has 6 Os (2 at 2.50, 2 at 2.65 and 2 at 2.72 Å) and 6 Sc (4 at 3.04 and 2 at 3.07 Å) [icosahedron].", "Formation energy: −0.432 eV per atom, from hcp Sc (space group P6_3/mmc) and hcp Os (space group P6_3/mmc).", "Magnetism: no moments. No lower state came from starting with parallel or opposed spins.", "Band gap (optB88-vdW): none, so it is a metal. The density of states at the Fermi level, averaged over about 0.1 eV, is 0.98 per eV per atom."]}, "run_times": {"this_calculation": ["VASP, optB88-vdW single point, 10 runs (12 atoms): from 65 s (144 k-points, light settings) to 3.9 min (144 k-points, spin-polarised, light settings) on 16 vCPUs, summing to 21 min.", "The learned potential PET-OMat, finite-difference Hessian to precondition DFT's relaxation, 2 runs (12 atoms): 9 to 10 s each on 4 vCPUs (AMD EPYC).", "VASP, optB88-vdW relaxation, 2 runs (12 atoms, 4 steps): 6.1 min (144 k-points) and 6.5 min (320 k-points) on 16 vCPUs (Intel Xeon).", "VASP, optB88-vdW single point with band energies (12 atoms, 320 k-points, bands at 74 k-points): 3.4 min on 16 vCPUs (AMD EPYC).", "Together these used 10 vCPU-hours."]}}